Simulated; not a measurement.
{"formula": "Tl3PrNd2Se6", "space_group": "C2/m", "property": "electric field gradients and quadrupole couplings", "method": {"name": "r²SCAN+rVV10", "program": "our DFT code", "known_error": "In our tests on 74 crystals, 83 quadrupole couplings of various elements lay typically 10% from the measured ones, and within 25% four times in five, though small ones can be far off."}, "notes": ["The gradients are for atoms at rest. Vzz is the tensor's principal value of largest size. A site's number counts its element's sites in the structure's order.", "Spin–orbit coupling is left out, which can move the gradients at and beside Tl. In our tests it moved some heavy elements' by next to nothing, and Bi's in Bi₂Se₃ by over half.", "We haven't compared a gradient at Tl1 and Tl2 with measurement, so the known error doesn't cover it.", "The remaining notes are on the crystal's structure and ground state.", "Pr and Nd are calculated as trivalent, with their 4f electrons held in the core, so those moments and levels are left out. Their PAW files are pslibrary's, regenerated with an added f projector that was set by agreement with VASP.", "The gap in r²SCAN+rVV10 is typically 20 to 30% too narrow, by our tests.", "The ground state's values with spin–orbit coupling are our DFT code's without it, plus the changes that VASP finds in r²SCAN, since our DFT code can't add it with our PAW files that hold 4f electrons in the core."], "values": {"sites": {"Tl1": {"Vzz_1e21_V_per_m2": -4.76, "asymmetry": 0.09}, "Tl2": {"Vzz_1e21_V_per_m2": -4.72, "asymmetry": 0.05}, "Pr": {"Vzz_1e21_V_per_m2": null}, "Nd": {"Vzz_1e21_V_per_m2": null}, "Se1": {"Vzz_1e21_V_per_m2": 2.15, "asymmetry": 0.0, "Vzz_axis": "at 56° to its shortest bond (to Nd)"}, "Se2": {"Vzz_1e21_V_per_m2": 2.18, "asymmetry": 0.02, "Vzz_axis": "at 56° to its shortest bond (to Nd)"}}}, "structure": {"cell": {"a": 7.429, "b": 12.868, "c": 8.054, "beta": 107.9}, "sites": [["Tl", "2a", 0, 0, 0], ["Tl", "4g", 0, 0.3337, 0], ["Pr", "2d", 0, 0.5, 0.5], ["Nd", "4h", 0, 0.1667, 0.5], ["Se", "4i", 0.2359, 0, 0.7139], ["Se", "8j", 0.2392, 0.3323, 0.7144]], "relaxed_in": "r²SCAN+rVV10", "starting_structure": "a calculated one from the Alexandria database"}, "ground_state": {"method": "r²SCAN+rVV10", "program": "our DFT code", "energy_above_hull_meV_per_atom": 0, "magnetic_order_without_4f_moments": "none"}, "notes_on_the_results": {"notes": ["In 10²¹ V/m², Vzz comes out as +2.12 (asymmetry 0.08) at Pr and +1.72 (asymmetry 0.05) at Nd. That isn't given as a value, since the 4f electrons are frozen as a round shell, which leaves out their own gradient.", "By Löwdin's projections, Se1's p orbital along the axis of Vzz holds 1.54 electrons, and the two across it 1.57 each on average; Se2's p orbital along the axis of Vzz holds 1.54 electrons, and the two across it 1.57 each on average. These counts move charge from anions to cations, so they compare only between sites with like neighbours, and to about 0.03 electron. In our tests an imbalance of under 0.2 electron followed the gradient poorly."]}, "run_times": {"this_property": ["Our DFT code, r²SCAN+rVV10 single point with electric field gradients (12 atoms, 108 k-points): 16 s on 16 vCPUs (Intel Xeon).", "Our DFT code, r²SCAN+rVV10 single point (12 atoms, 108 k-points): 39 s on 16 vCPUs (Intel Xeon).", "Together these used 15 vCPU-minutes."]}}